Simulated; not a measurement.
{"formula": "Li4TaO5", "space_group": "I4/m", "property": "phonon spectrum", "method": {"name": "harmonic phonons by finite displacements in r²SCAN", "program": "Our DFT code for the forces and phonopy 4.13 for the interpolation, with our own scripts for the force constants and sums", "known_error": "In our tests of r²SCAN, 11 of 136 crystals with a measured structure had an imaginary mode, and in 7 crystals whose lowest mode was at 20i to 73i cm⁻¹, VASP's lay within 9 cm⁻¹ of it."}, "notes": ["The force constants are from frozen waves at 4 distinct wavevectors, on a superlattice that is at least 8 Å across.", "The electrons are smeared by 0.15 eV, which weakens any anomaly that comes from the Fermi surface.", "The zone's boundary is listed only where a wave doubles the cell.", "The k-points can move a metal's low modes far: in our tests a denser mesh raised one by half in one metal, and made a large imaginary one real in another.", "The spectrum is that of this magnetic state, and weak moments that the real metal lacks could hide an instability.", "The dispersion's lines are in the reciprocal axes of the conventional cell, and run from Γ up to the wave that doubles the primitive cell. A point with * is interpolated, which is least sure for the lowest branches, and can make a real mode imaginary. On a superlattice under 10 Å across, a low mode with * can be off by half or more, as one was in our test of HfVGe.", "A negative frequency is an imaginary one.", "Wavevectors q are in the reciprocal axes of the conventional cell. After ≡ comes the shortest equivalent one.", "The values leave out spin–orbit coupling.", "The remaining notes are on the crystal's structure and ground state.", "Without a U, r²SCAN can turn an insulating oxide or halide with moments into a metal.", "r²SCAN can give a metal moments that are too large, or that the real one lacks, and can choose the wrong order."], "caution": "Some of these results are doubtful; see the notes after them.", "values": {"has_imaginary_modes": true, "most_imaginary_frequency_cm-1": -211, "most_imaginary_at": "Γ", "highest_frequency_cm-1": 788, "optical_frequencies_at_gamma_cm-1": [-211, -211, 95, 161, 234, 234, 297, 317, 317, 322, 333, 340, 340, 379, 387, 400, 400, 411, 411, 437, 446, 453, 515, 515, 547, 557, 721], "frequencies_at_zone_boundary_cm-1": {"q = (1/2, 0, 1/2)": [-174, -132, 131, 177, 179, 181, 198, 220, 243, 259, 287, 288, 310, 335, 350, 363, 365, 372, 383, 390, 405, 438, 444, 460, 462, 495, 501, 554, 596, 785], "q = (1/2, 1/2, 0)": [-159, -124, 50, 91, 143, 198, 202, 203, 241, 259, 268, 281, 297, 331, 336, 357, 366, 377, 384, 390, 403, 412, 422, 434, 456, 498, 546, 553, 558, 701], "q = (0, 0, 1) ≡ (1, 0, 0)": [-153, -153, 51, 167, 167, 223, 230, 259, 277, 277, 282, 289, 308, 308, 314, 314, 350, 374, 374, 384, 408, 408, 417, 423, 455, 493, 493, 565, 581, 712]}, "dispersion_cm-1": {"(ζ, 0, 0)": {"ζ = 0": [-211, -211, 0, 0, 0, 95, 161, 234, 234, 297, 317, 317, 322, 333, 340, 340, 379, 387, 400, 400, 411, 411, 437, 446, 453, 515, 515, 547, 557, 721], "ζ = 1/2*": [-183, -134, 49, 91, 152, 163, 175, 216, 248, 265, 286, 308, 318, 327, 328, 350, 367, 370, 389, 400, 407, 410, 410, 444, 453, 502, 520, 555, 566, 709], "ζ = 1": [-153, -153, 51, 167, 167, 223, 230, 259, 277, 277, 282, 289, 308, 308, 314, 314, 350, 374, 374, 384, 408, 408, 417, 423, 455, 493, 493, 565, 581, 712]}, "(ζ, ζ, 0)": {"ζ = 0": [-211, -211, 0, 0, 0, 95, 161, 234, 234, 297, 317, 317, 322, 333, 340, 340, 379, 387, 400, 400, 411, 411, 437, 446, 453, 515, 515, 547, 557, 721], "ζ = 1/4*": [-183, -169, 45, 47, 100, 138, 158, 221, 236, 284, 292, 308, 313, 324, 334, 365, 371, 388, 389, 395, 407, 412, 424, 446, 451, 505, 530, 550, 558, 711], "ζ = 1/2": [-159, -124, 50, 91, 143, 198, 202, 203, 241, 259, 268, 281, 297, 331, 336, 357, 366, 377, 384, 390, 403, 412, 422, 434, 456, 498, 546, 553, 558, 701]}, "(0, 0, ζ)": {"ζ = 0": [-211, -211, 0, 0, 0, 95, 161, 234, 234, 297, 317, 317, 322, 333, 340, 340, 379, 387, 400, 400, 411, 411, 437, 446, 453, 515, 515, 547, 557, 721], "ζ = 1/2*": [-156, -156, 143, 143, 159, 204, 221, 221, 257, 257, 277, 288, 293, 322, 367, 367, 377, 385, 385, 388, 404, 431, 447, 447, 462, 497, 497, 557, 599, 788], "ζ = 1": [-153, -153, 51, 167, 167, 223, 230, 259, 277, 277, 282, 289, 308, 308, 314, 314, 350, 374, 374, 384, 408, 408, 417, 423, 455, 493, 493, 565, 581, 712]}}, "density_of_states": {"bin_width_cm-1": 40, "percent_of_modes": [0, 1, 2, 5, 5, 8, 7, 11, 7, 14, 11, 6, 6, 4, 4, 0, 0, 1, 1, 1], "percent_imaginary": 6.7}, "mean_frequency_cm-1": null, "zero_point_energy_meV_per_atom": null, "vibrational_entropy_J_per_K_mol_atoms": null, "isochoric_heat_capacity_J_per_K_mol_atoms": null}, "structure": {"cell": {"a": 6.656, "c": 4.074}, "sites": [["Li", "8h", 0.1875, 0.4229, 0], ["Ta", "2a", 0, 0, 0], ["O", "2b", 0, 0, 0.5], ["O", "8h", 0.0838, 0.7176, 0]], "relaxed_in": "r²SCAN", "starting_structure": "a calculated one from the Alexandria database"}, "ground_state": {"method": "r²SCAN", "program": "our DFT code", "energy_above_hull_meV_per_atom": 110, "magnetic_order": "ferromagnetic"}, "notes_on_the_results": {"notes": ["The imaginary modes weren't calculated again with more k-points, although too few can make one where the bands are steep.", "There are imaginary modes at 4 of the 4 wavevectors that were calculated. The lowest calculated mode is 211i cm⁻¹ at Γ. It has 52% of its kinetic energy on O, 28% on Ta and 20% on Li, and moves the atoms mostly perpendicular to c. So in r²SCAN the crystal would distort at 0 K, but that functional can invent such a mode in a magnetic metal. In our test it gave a stable ferromagnet (hcp Co) a mode of about 250i cm⁻¹ in two codes, where PBEsol has a real one at 266 cm⁻¹.", "The sums over the modes don't count as values, since they need every mode to be real. With every imaginary mode, which is 6.7% of all, taken as a real one of the same size, the sums over the zone give a mean frequency of 343 cm⁻¹, a zero-point energy of 63.8 meV per atom, and at 298 K an entropy of 18.1 and a heat capacity of 19.6 J/(K·mol of atoms). The lowest gap in the spectrum runs from 463 to 493 cm⁻¹.", "It's calculated as a metal, without LO–TO splitting, so if the real crystal has a gap, the top of each band of modes may be too low.", "The forces are those of its calculated ferromagnetic order at 0 K."]}, "run_times": {"this_property": ["Our DFT code, r²SCAN single point, 46 runs (spin-polarised): from 10 s (10 atoms, 768 k-points) to 55 s (20 atoms, 384 k-points) on 16 vCPUs (AMD EPYC), summing to 26 min.", "phonopy, phonon spectrum and thermal properties from given force constants (10 atoms): 2 s on 4 vCPUs (AMD EPYC).", "phonopy, phonon density of states from given force constants (10 atoms): 2 s on 4 vCPUs (AMD EPYC).", "phonopy, phonon dispersion from given force constants (10 atoms): 2 s on 4 vCPUs (AMD EPYC).", "Together these used 6.8 vCPU-hours."]}}